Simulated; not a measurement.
{"formula": "Cd4Te3Se", "space_group": "R3m", "property": "point defect", "of": {"defect": "F on Se's site"}, "method": {"name": "DD-RSH-CAM supercell at one k-point, with the atoms held where r²SCAN+rVV10 left them after a search in PBEsol, and corrected for its size", "program": "VASP 6.6.1, with our DFT code for the band gap and the permittivities, and pydefect 0.10.1 for the correction", "known_error": "Seventeen donors' levels were 0.19 eV from measured ones on average, but the six deeper than 0.1 eV were 0.4 off and the worst 1.7."}, "notes": ["Charges from +1 to −1 were calculated, in a supercell of 56 atoms whose images lie 12.0 Å apart. There, at one mean-value k-point, away from Γ, VASP relaxed nine defect structures with PBEsol, and then, with r²SCAN+rVV10, the best at each charge that the defect held. A relaxation stops, often at its first step in the second functional, once it is predicted to gain under 4 meV more in the first or 8 meV in the second, and that gain is counted. One that runs out of steps may have up to 50 meV left. The size correction (after Kumagai and Oba) uses a static permittivity of 10.5 to 10.6 by axis.", "Only the nearest neighbours are listed, so longer bonds may be left out.", "The remaining notes are on the crystal's structure and ground state.", "Without spin–orbit coupling, a narrow gap in r²SCAN+rVV10 of a compound of Sb, Te, Hg or Tl can be too wide as well as too narrow.", "With spin–orbit coupling a gap in r²SCAN+rVV10 is usually too narrow, so it needn't be nearer the real one than the gap without."], "caution": "Some of these results are doubtful; see the notes after them.", "structure": {"cell": {"a": 4.536, "c": 44.43}, "sites": [["Cd", "3a", 0, 0, 0], ["Cd", "3a", 0, 0, 0.2473], ["Cd", "3a", 0, 0, 0.4948], ["Cd", "3a", 0, 0, 0.7424], ["Te", "3a", 0, 0, 0.184], ["Te", "3a", 0, 0, 0.4315], ["Te", "3a", 0, 0, 0.9364], ["Se", "3a", 0, 0, 0.6829]], "relaxed_in": "r²SCAN+rVV10", "starting_structure": "a calculated one from the Alexandria database"}, "values": {"host_band_gap_eV": 1.58, "stable_charges": [1, -1], "further_charges_may_be_stable": true, "transition_levels": [{"charges": "+1/-1", "above_valence_band_eV": 1.51, "below_conduction_band_eV": 0.07}]}, "ground_state": {"method": "r²SCAN+rVV10", "program": "our DFT code", "energy_above_hull_meV_per_atom": 14, "magnetic_order": "none"}, "notes_on_the_results": {"notes": ["VASP then ran DD-RSH-CAM on three of the defect's structures and on the perfect cell, with the atoms held. Those are the states that were stable in r²SCAN or might become so, and the hybrid hasn't tested any other charge. The valence-band top is the perfect cell's highest level, moved by r²SCAN's step from its k-point to the true top, and the gap of 1.6 eV is DD-RSH-CAM's by our DFT code. These values leave out spin–orbit coupling, which narrows the ground state's gap by 0.26 eV. DD-RSH-CAM's share of exact exchange falls from 100% at short range to 14% at long range, which is the inverse of the crystal's electronic permittivity, and is half way between at 0.4 Å.", "As the Fermi level rises through the gap, the defect's charge goes from +1 to −1. (+1/−1) lies 1.51 eV above the valence-band top and 0.07 eV below the conduction-band bottom. It takes more than one electron at once, but there the charge 0 lies 0.05 eV higher by a hydrogen-like estimate, so near that a negative U isn't shown.", "Counting from the valence-band top, the study from r²SCAN+rVV10's energies, in HSE06's gap of 1.2 eV, has (+1/−1) at 1.05 eV. That puts (+1/−1) 0.14 eV below HSE06's conduction-band bottom.", "At a charge of +1, it has 2 Cd at 2.20 Å, where Se had 4 Cd at 2.64 to 2.72 Å (of which 2 Cd are now 4.05 to 4.09 Å away), and lies 0.9 Å off the site, and 2 Cd atoms have moved 0.8 Å away from the defect's site. At a charge of −1, it has 3 Cd at 2.28 to 2.60 Å, where Se had 4 Cd at 2.64 to 2.72 Å (of which 1 Cd is now 3.57 Å away), and lies 1.3 Å off the site, and one Cd atom has moved 1.0 Å towards the defect's site.", "The level (+1/−1) lies so near the conduction-band bottom that the charge −1 may not be stable.", "The remaining notes are on the crystal's structure and ground state.", "Another structure of this formula, one from the Materials Project in space group Pmm2, lies 6 meV per atom below the crystal."]}, "run_times": {"this_property": ["Our DFT code, r²SCAN DFPT permittivity and Born charges with their ground state (8 atoms, 128 k-points, 432-point k-mesh for the density and further k-points of its own for the field's response): 1.9 min on 16 vCPUs (AMD EPYC).", "Our DFT code, RPA@r²SCAN dielectric matrix at one q-point with its ground state (8 atoms, 4 k-points, 1,101 empty bands, 150 eV screening cutoff): 22 s on 16 vCPUs (AMD EPYC).", "Our DFT code, DD-RSH-CAM single point (8 atoms, 100 k-points): 1.8 min on 16 vCPUs (AMD EPYC).", "Our DFT code, r²SCAN single point, 2 runs (8 atoms): 11 s (49 k-points) and 16 s (128 k-points) on 4 vCPUs (AMD EPYC).", "Our DFT code, r²SCAN single point with band energies, 3 runs (8 atoms, 100 k-points): from 12 s (bands at 3 k-points) to 24 s (bands at 59 k-points) on 4 vCPUs, summing to 59 s.", "Our DFT code, HSE06 single point (8 atoms, 100 k-points): 95 s on 16 vCPUs (AMD EPYC).", "Our DFT code, r²SCAN DFPT Γ-point phonons, permittivity and Born charges with their ground state (8 atoms, 100 k-points, 675-point k-mesh for the density and further k-points of its own for the field's response): 1.9 min on 16 vCPUs (AMD EPYC).", "pydefect, finite-size charge corrections, 10 runs: 2 to 3 s each on 4 vCPUs, summing to 27 s.", "Its runs, timed or not, include those on the perfect crystal, and the semilocal search for the defect's structures."]}}